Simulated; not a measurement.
{"formula": "Sr2AuGa3", "space_group": "P-6m2", "property": "optical response and colour of a metal", "method": {"name": "r²SCAN", "program": "dft", "known_error": "In our tests on 21 metals, its reflectance near 633 nm missed the measured one by 4 percentage points in the median, but by 19 to 28 in copper, TiN and AuAl₂, and in an earlier test by 38 in VN."}, "notes": ["The spectrum is that of independent particles, without local fields or spin–orbit coupling. The free electrons' damping isn't calculated, but taken as 0.1 eV. The transitions between bands are smeared by 0.1 eV, and their lifetimes, which would smooth peaks and dips, are left out.", "A reflectance is a flat surface's at normal incidence, and the colour is that of its mirror reflection in daylight. They and ε are means over polarisations. The film is free-standing and has that mean ε, and the sunlight is AM1.5G. The sphere is far smaller than the wavelength, and a value for a range is a mean over photon energy. The dip is the lowest clear local minimum from 390 to 750 nm, and its place is only rough.", "These are the figures of the magnetic order that is given, and can change much with that order. The plasma energy and colour can be far off if the moments are false.", "The lowest plasmon is taken as the first energy at which ε₁ rises through zero with an ε₂ under 2, or under 5 if that zero is sharp. The strongest peak of energy loss can lie far higher. Over 8 eV ε₁ often grazes zero, so the plasmon can be many eV wide, and another zero could have counted. Its energy hasn't been tested against measurement."], "caution": "The crystal's structure or ground state is in some doubt; see the notes after the results.", "values": {"unscreened_plasma_energy_of_free_electrons_eV": 4.28, "least_unscreened_plasma_energy_over_polarisations_eV": 2.78, "polarisation_of_plasmon_and_onset": "across c", "lowest_plasmon_eV": 11.44, "interband_onset_eV": null, "reflectance_percent": {"450 nm": 52, "550 nm": 57, "633 nm": 50, "650 nm": 47}, "permittivity_at_633_nm": {"ε1": 7.0, "ε2": 19}, "dip_in_reflectance": {"wavelength_nm": 720, "reflectance_percent": 42}, "interband_ε2": {"0.5 eV": 38, "0.75 eV": 28, "1 eV": 18, "1.25 eV": 12, "1.5 eV": 12, "2 eV": 22, "3 eV": 5.4, "5 eV": 6.0}, "colour_CIELAB": {"L*": 79, "a*": -5, "b*": 3, "C*": 6}, "sunlight_absorbed_by_an_opaque_piece_percent": 45, "daylight_through_a_10_nm_film_percent": 24, "width_of_hyperbolic_range_eV": 0.0, "absorption_of_a_small_sphere_in_water_um2_per_um3": {"400 to 700 nm": 22, "700 to 1350 nm": 9.5}, "mean_interband_ε2_from_800_to_2500_nm": 21}, "structure": {"cell": {"a": 4.403, "c": 9.223}, "sites": [["Sr", "2g", 0, 0, 0.2438], ["Au", "1c", "1/3", "2/3", 0], ["Ga", "1d", "1/3", "2/3", 0.5], ["Ga", "1e", "2/3", "1/3", 0], ["Ga", "1f", "2/3", "1/3", 0.5]], "relaxed_in": "r²SCAN", "starting_structure": "a calculated one, made by putting other elements into a structure from the Materials Project or the Crystallography Open Database and relaxing it with the learned potential PET-OMat"}, "ground_state": {"method": "r²SCAN", "program": "dft", "energy_above_hull_meV_per_atom": 31, "magnetic_order": "ferromagnetic", "kind_of_order_is_decided_in_this_method": false}, "notes_on_the_results": {"notes": ["The free electrons' plasma energy is 4.28 eV (4.9 across c and 2.8 along c). The plasmon is given for light polarised across c, where the crystal conducts best. That polarisation's ε₁ first rises through zero at 1.58 eV, but with an ε₂ of 14 that is too damped to count as a plasmon. The lowest zero that is sharp, or has little loss, is the plasmon at 11.44 eV.", "Up to 8 eV, the mean ε₂ of the transitions between bands has a local peak of 26 at 2.1 eV. For light polarised across c, the ε₂ of the transitions between bands is already over 1 at 0.3 eV, the lowest energy that is looked at, so no onset is given. A clear window, in which it stays under 1 just above the plasmon, is looked for only where the plasmon lies under 5 eV.", "At 633 nm, by axis, ε is 11 + 25i across c and −1.5 + 8.5i along c. Depending on the polarisation, it reflects 53% across c and 44% along c, a contrast of 9 points.", "Between 0.5 and 5 eV, a small sphere of it in water absorbs with its most prominent peak at 1.41 eV, where its cross-section for each volume is 13 μm² per μm³ and ε is −1.5 + 8.4i for the polarisation that absorbs most. By 5 eV that cross-section has risen further, to 75. The sphere's plasmon needs ε₁ near −3.5 and a small ε₂.", "From 2.19 eV to 5.83 eV, ε₁ is negative for one polarisation and positive for another, and that is the widest of several such stretches. But to count as hyperbolic it has to be larger in size than ε₂ in both, and no such range is 0.05 eV wide. Within that stretch it comes nearest at 2.72 eV, where ε is −8.7 + 7.6i across c and 2.8 + 4.6i along c.", "The remaining notes are on the crystal's structure and ground state.", "Another structure of this formula, one from Alexandria in space group Pmm2, lies 11 meV per atom below the crystal.", "The magnetic order is undecided, since the lowest states are too close to rank with confidence. DFT often gives a metal weak moments that the real one lacks, so this one's may not be real."]}, "run_times": {"this_property": ["r²SCAN single point with independent-particle optics (6 atoms, 726 k-points, 94 bands, k·p interpolation between the k-points, spin-polarised): 4.2 min on 4 vCPUs (Intel Xeon)."]}}